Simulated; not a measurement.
{"formula": "CuTeF6", "space_group": "P-1", "property": "infrared spectrum", "method": {"name": "r²SCAN, from the harmonic vibrations at Γ and the Born charges, with those charges from Berry phases, and with the electronic permittivity in HSE06", "program": "dft", "known_error": "In our tests of r²SCAN on 200 measured infrared and Raman lines of 41 crystals, half of the frequencies were within 1.6% and nine in ten within 7%, soft ones worst, but no intensity was compared with a measurement; none of those tests was on a magnet."}, "notes": ["By symmetry, the optical modes are 9Ag, seen in Raman spectra alone; and 12Au, seen in infrared spectra alone.", "Only a few kinds of bond are examined in naming a mode's motion, so it may also stretch others.", "The lines are at their harmonic, transverse frequencies. Stability away from Γ wasn't calculated. Intensities are areas, averaged over directions and for a mole of the formula as it's written. A relative one has the largest as 100, and is null where symmetry forbids the line. Only the main shares of the kinetic energy are given.", "The values leave out spin–orbit coupling.", "The remaining notes are on the crystal's structure and ground state.", "r²SCAN can choose the wrong magnetic order, or give one to a crystal that really has none."], "caution": "Some of these results are doubtful; see the notes after them.", "structure": {"cell": {"a": 5.202, "b": 5.234, "c": 5.588, "alpha": 62.85, "beta": 89.7, "gamma": 62.15}, "sites": [["Cu", "1a", 0, 0, 0], ["Te", "1f", 0.5, 0, 0.5], ["F", "2i", 0.1235, 0.1198, 0.2403], ["F", "2i", 0.2348, 0.1316, 0.7548], ["F", "2i", 0.3947, 0.4843, 0.2587]], "relaxed_in": "r²SCAN", "starting_structure": "a calculated one from the Alexandria database"}, "values": {"infrared_active_lines": 12, "strongest_line_cm-1": null}, "ground_state": {"method": "r²SCAN", "program": "dft", "energy_above_hull_meV_per_atom": 119, "magnetic_order": "antiferromagnetic"}, "notes_on_the_results": {"notes": ["In our tests HSE06's electronic permittivity was 5% below the measured one in MnO, and 7 to 25% below PBEsol+U's in four oxides. In r²SCAN the gap is only 0.26 eV, under the 0.3 eV that we ask of an infrared spectrum. So the spectrum's numbers are only as calculated, and none but the number of lines counts as a value.", "The second strongest line, at 282 cm⁻¹, is 80% as strong as the strongest, so a small error could make them change places.", "The Born charges, as means over directions and each element's atoms, are 2.65 for Cu, 5.24 for Te and −1.32 for F. A line's dipole needn't follow from the mean Born charges, since their principal values run from 2.03 to 3.06 for Cu and from −3.38 to −0.35 for F.", "The remaining notes are on the crystal's structure and ground state.", "The crystal's relaxation began in space group R-3 with 8 atoms in the primitive cell, and didn't keep that symmetry.", "Without a U, the gap in r²SCAN of a compound with moments on an open d shell can be several times too narrow."]}, "run_times": {"this_property": ["r²SCAN finite-difference Γ-point phonons with their ground state, 2 runs (16 atoms, spin-polarised): 11 min (168 k-points) and 21 min (672 k-points) on 16 vCPUs.", "r²SCAN single point with Berry-phase polarisation, 25 runs (16 atoms, 245 k-points, spin-polarised): 23 to 90 s each on 16 vCPUs, summing to 25 min.", "HSE06 single point (16 atoms, 36 k-points, spin-polarised): 20 s on 16 vCPUs (AMD EPYC).", "HSE06 DFPT permittivity and Born charges with their ground state (16 atoms, 36 k-points, further k-points of its own for the field's response, spin-polarised): 9.7 min on 32 vCPUs (Intel Xeon).", "Together these used 20 vCPU-hours."]}}